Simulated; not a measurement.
{"formula": "MnP2O7", "space_group": "P-1", "property": "effective masses", "method": {"name": "r²SCAN+U without spin–orbit coupling or phonons, as the bare bands' conductivity masses, averaged over each edge's carriers at 300 K", "program": "The DFT code and BoltzTraP2 26.3.1"}, "notes": ["A carrier's mass is the harmonic mean over directions.", "The distance to the next band is the least at one k-point, among the states within 0.1 eV of the edge.", "A density-of-states mass is that of one band with both spins which would hold as many carriers.", "The moments are held in their order, which a real crystal may have lost at 300 K. Another order, even of nearly the same energy, can halve or double a heavy mass.", "These masses can depend strongly on the U, and with the same U two codes differed by a quarter in one of our tests. Real carriers in such a crystal may hop as small polarons, which are left out.", "Coordinates of k are in the reciprocal axes of the conventional cell.", "The remaining notes are on the crystal's structure and ground state.", "In our tests on oxides, the gap in r²SCAN with a U missed measured ones by 0.5 eV on average, and was about as often too wide as too narrow.", "r²SCAN+U can choose the wrong magnetic order, or give one to a crystal that really has none."], "caution": "Some of these results are doubtful; see the notes after them.", "values": {"electron_mass_mₑ": 6.2, "electron_masses_by_direction_mₑ": {"at 10° from c": 3.0, "at 25° from a": 12, "at 24° from the normal to the ac plane": 14}, "electron_density_of_states_mass_mₑ": 9.4, "effective_density_of_conduction_states_at_300_K_per_cm3": 7.2e+20, "conduction_bottom_at": "near k = (0.36, −0.4, 0.01)", "distance_to_the_next_conduction_band_of_its_spin_eV": 0.0, "distance_to_the_conduction_bottom_of_the_other_spin_eV": 0.8, "hole_mass_mₑ": 4.8, "hole_masses_by_direction_mₑ": {"at 8° from c": 2.6, "at 28° from [1−10]": 7.8, "at 28° from the normal to the bc plane": 8.8}, "hole_density_of_states_mass_mₑ": 4.9, "effective_density_of_valence_states_at_300_K_per_cm3": 2.7e+20, "valence_top_at": "near k = (0.33, −0.33, 0.49)", "distance_to_the_next_valence_band_of_its_spin_eV": 0.01, "distance_to_the_valence_top_of_the_other_spin_eV": 0.1}, "structure": {"cell": {"a": 4.831, "b": 6.634, "c": 8.208, "alpha": 113.12, "beta": 89.53, "gamma": 90.6}, "sites": [["Mn", "2i", 0.2454, 0.2762, 0.2378], ["P", "2i", 0.2513, 0.3961, 0.6584], ["P", "2i", 0.2667, 0.0572, 0.8237], ["O", "2i", 0.0535, 0.5441, 0.3116], ["O", "2i", 0.0789, 0.8617, 0.7299], ["O", "2i", 0.3491, 0.3254, 0.4688], ["O", "2i", 0.1533, 0.2178, 0.9998], ["O", "2i", 0.2802, 0.1784, 0.6921], ["O", "2i", 0.436, 0.0086, 0.1632], ["O", "2i", 0.4386, 0.5699, 0.7889]], "relaxed_in": "r²SCAN+U (U = 1.7 eV on Mn)", "starting_structure": "a calculated one from the Materials Project"}, "ground_state": {"method": "r²SCAN+U", "program": "dft", "energy_above_hull_meV_per_atom": 9, "magnetic_order": "ferromagnetic", "kind_of_order_is_decided_in_this_method": false}, "notes_on_the_results": {"notes": ["The remaining notes are on the crystal's structure and ground state.", "The crystal's relaxation moved far from the starting structure.", "The crystal lies 9 meV per atom above another structure of this formula, one from the Materials Project in space group P-1 too but with its atoms arranged differently.", "The magnetic order is undecided, since the lowest states are too close to rank with confidence.", "The gap depends on the order: in r²SCAN+U and on the same k-points, another state, with opposed spins and no net moment, has a gap that is 0.09 eV wider."], "on_the_method": {"known_error": "We have no test on magnets or on bands as narrow as its electrons' and holes', whose masses depend strongly on the functional and the U, and whose real carriers often hop as small polarons."}}, "run_times": {"this_property": ["r²SCAN+U single point with band energies, 6 runs (20 atoms, 160 k-points, spin-polarised): from 15 s (bands at 2 k-points) to 81 s (bands at 298 k-points) on 16 vCPUs (Intel Xeon), summing to 4.8 min.", "BoltzTraP2, band interpolation and Boltzmann transport (20 atoms, 16 bands, 468 irreducible k-points): 14 s on 4 vCPUs (AMD EPYC).", "Together these used 78 vCPU-minutes."]}}